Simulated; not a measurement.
{"formula": "ZnCoIrO6", "space_group": "P-31c", "property": "plasma frequency and Fermi velocity", "method": {"name": "r²SCAN+U (U = 2.3 eV on Co)", "program": "The DFT code and BoltzTraP2 26.3.1", "known_error": "In our tests on 28 metals, its plasma frequencies missed the measured ones by 13% in the median and were mostly too high, most of all in the magnets Fe and FeSn, at 1.7 and 2.6 times the measured."}, "notes": ["BoltzTraP2 interpolated the bands from 442 irreducible k-points. The sums over the Fermi surface are at 300 K, without spin–orbit coupling, averaged over magnetic domains. The plasma frequency is Drude's, unscreened. All electrons are taken to have one mean free path λ, which isn't calculated. Correlations that make electrons heavier are left out.", "These figures depend on the U, and this method can leave a real Mott insulator metallic.", "These are the figures of the magnetic order that is given, and can change much with that order.", "The remaining notes are on the crystal's structure and ground state.", "The magnetic orders were compared without spin–orbit coupling, which is strong on Ir, and can change which is lowest.", "r²SCAN+U can choose the wrong magnetic order, or give one to a crystal that really has none."], "caution": "The crystal's structure or ground state is in some doubt; see the notes after the results.", "structure": {"cell": {"a": 4.916, "c": 8.726}, "sites": [["Zn", "2b", 0, 0, 0], ["Co", "2c", "1/3", "2/3", 0.25], ["Ir", "2d", "2/3", "1/3", 0.25], ["O", "12i", 0.0038, 0.358, 0.132]], "relaxed_in": "r²SCAN+U (U = 2.3 eV on Co)", "starting_structure": "a calculated one from the Alexandria database"}, "values": {"plasma_frequency_eV": 1.0, "rms_fermi_velocity_1e5_m_per_s": 1.0, "resistivity_times_mean_free_path_1e-16_ohm_m2": 53.3, "lowest_plasma_frequency_eV": 0.98, "highest_plasma_frequency_eV": 1.05, "resistivity_times_mean_free_path_along_best_axis_1e-16_ohm_m2": 44.2, "resistivity_times_mean_free_path_along_worst_axis_1e-16_ohm_m2": 59.5}, "ground_state": {"method": "r²SCAN+U", "program": "dft", "energy_above_hull_meV_per_atom": 133, "magnetic_order": "antiferromagnetic"}, "notes_on_the_results": {"notes": ["The plasma frequency is 0.98 eV in the ab plane and 1.05 along c, with a root mean square of 1.00. On their own k-mesh, these sums have 0.39 states per eV and atom at the Fermi level.", "The resistivity times λ is 59.5 × 10⁻¹⁶ Ω m² in the ab plane and 44.2 along c, with a harmonic mean of 53.3.", "The remaining notes are on the crystal's structure and ground state.", "In its magnetic order, a distortion strains the crystal by up to 0.3% and shifts atoms by up to 0.02 Å, which is averaged out in the structure that is given.", "The crystal comes out as a metal with its U, which suits insulators: a U favours moments, and an order of charges or orbitals that would open a gap can be missed."]}, "run_times": {"this_property": ["r²SCAN+U single point with band energies, 8 runs (36 atoms, 224 k-points, spin-polarised): from 62 s (bands at 66 k-points) to 2.2 min (bands at 160 k-points) on 16 vCPUs (AMD EPYC), summing to 15 min.", "BoltzTraP2, band interpolation and Boltzmann transport, 3 runs (36 atoms, 22 bands): from 4 s (66 irreducible k-points) to 5 s (442 irreducible k-points) on 4 vCPUs (Intel Xeon), summing to 13 s.", "Together these used 4.0 vCPU-hours."]}}